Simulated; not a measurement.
{"formula": "Sr2Ir4GeSb3", "space_group": "P-4m2", "property": "relaxed structure and formation energy", "method": {"name": "r²SCAN", "program": "our DFT code", "known_error": "On compounds other than oxides and halides in our tests, it missed measured formation enthalpies by 0.06 eV per atom and volumes by 1.6% on average. Its competing phases and elements may have used any of our builds. Put on one zero, their energies agreed within 0.13 meV per atom in nine of ten, but about one magnetic run in fifty ended in another state."}, "notes": ["A learned potential took the relaxation's first steps, and DFT finished it. No distortion of lower symmetry was looked for, except any that an order of spins or orbitals brings, so the crystal may be unstable against one.", "The values with spin–orbit coupling rest on a further run, with no atom moved. All the others leave it out. In our tests on six compounds, our DFT code and VASP differed by 0.01 eV per atom on average in the coupling's effect on the formation energy.", "The hull is built from a list of measured and predicted phases of these elements, in the same method. Most of those were relaxed by a learned potential and then loosely by DFT, which in a few left the potential's cell as it was.", "In our tests the cohesive energies of 22 transition metals missed by 0.4 eV per atom on average, and a compound carries its elements' errors in proportion.", "The states at the Fermi level are averaged over about 0.1 eV.", "A label such as Ir1 counts that element's sites, in the structure's order.", "The formation energy is relative to fcc Sr (ferromagnetic in r²SCAN, unlike the real metal; the moments lower that metal by about 8 meV per Sr atom), fcc Ir, diamond Ge and rhombohedral Sb.", "Our list of phases has no other structure of this formula, so none was compared."], "values": {"formation_energy_eV_per_atom": -0.591, "energy_above_hull_meV_per_atom": 44, "cohesive_energy_eV_per_atom": 4.95, "band_gap_eV": 0.0, "states_at_fermi_level_per_eV_per_atom": 0.4, "unenhanced_sommerfeld_coefficient_mJ_per_K2_per_mol_of_atoms": 0.93, "density_g_per_cm3": 10.83, "volume_Å3_per_atom": 21.2, "magnetic_order": "none", "formation_energy_with_spin_orbit_eV_per_atom": -0.571, "band_gap_with_spin_orbit_eV": 0.0, "states_at_fermi_level_with_spin_orbit_per_eV_per_atom": 0.4, "dimensions_of_bonding": 3, "is_polar": false, "nearest_neighbours_Å": {"Ir–Ge": 2.57, "Ir–Sb": 2.57, "Sr–Sb": 3.4}, "neighbours": {"Sr": "6 Sb (4 at 3.40 and 2 at 3.42 Å), 8 Ir (4 at 3.40 and 4 at 3.55 Å) and 2 Ge at 3.42 Å", "Ir1 and Ir2": "4 Sb at 2.66 Å, 4 Ir at 3.14 Å and 4 Sr at 3.55 Å", "Ir3": "2 Ge at 2.57 Å, 3 Sb (2 at 2.57 and 1 at 2.61 Å) and 4 Sr at 3.40 Å", "Ge": "4 Ir at 2.57 Å, 4 Sb at 3.14 Å and 4 Sr at 3.42 Å [distorted cuboctahedron]", "Sb1": "4 Ir at 2.57 Å, 4 Ge at 3.14 Å and 4 Sr at 3.42 Å", "Sb2": "5 Ir (1 at 2.61 and 4 at 2.66 Å) and 4 Sr at 3.40 Å"}, "lowest_mixture_of_other_formulas": [{"formula": "IrSb2", "space_group": "P2_1/c", "share_of_atoms": 0.27, "formation_energy_eV_per_atom": -0.434, "structure_is_from": "the Materials Project"}, {"formula": "Sr5Sb4", "space_group": "Cmce", "share_of_atoms": 0.27, "formation_energy_eV_per_atom": -1.251, "structure_is_by_analogy": true}, {"formula": "SrIr2Ge2", "space_group": "I4/mmm", "share_of_atoms": 0.25, "formation_energy_eV_per_atom": -0.721, "structure_is_from": "the Materials Project"}, {"formula": "Ir", "share_of_atoms": 0.21}], "energy_above_that_mixture_meV_per_atom": 44}, "structure": {"cell": {"a": 4.439, "c": 10.755}, "sites": [["Sr", "2g", 0, 0.5, 0.2577], ["Ir", "1a", 0, 0, 0], ["Ir", "1b", 0.5, 0.5, 0], ["Ir", "2g", 0, 0.5, 0.6208], ["Ge", "1c", 0.5, 0.5, 0.5], ["Sb", "1d", 0, 0, 0.5], ["Sb", "2g", 0, 0.5, 0.8635]], "relaxed_in": "r²SCAN", "before_relaxation": {"source": "a calculated one from the Alexandria database", "space_group": "P-4m2", "cell": {"a": 4.466, "c": 10.885}, "sites": [["Sr", "2g", 0, 0.5, 0.2578], ["Ir", "1a", 0, 0, 0], ["Ir", "1b", 0.5, 0.5, 0], ["Ir", "2g", 0, 0.5, 0.6213], ["Ge", "1c", 0.5, 0.5, 0.5], ["Sb", "1d", 0, 0, 0.5], ["Sb", "2g", 0, 0.5, 0.8637]]}}, "notes_on_the_results": {"notes": ["No lower state came from starting with parallel spins."]}, "run_times": {"relaxation_and_ground_state": ["The learned potential PET-MAD, first guess at the structure, which DFT may not use (10 atoms): 19 s on 4 vCPUs (Intel Xeon).", "Our DFT code, r²SCAN single point, 5 runs (10 atoms): from 13 s (144 k-points, light settings) to 26 s (144 k-points, spin-polarised, light settings) on 4 vCPUs (AMD EPYC), summing to 1.9 min.", "Our DFT code, r²SCAN relaxation, 2 runs (10 atoms): 13 s (384 k-points, 4 steps) and 16 s (196 k-points, 5 steps) on 16 vCPUs (AMD EPYC).", "Our DFT code, r²SCAN single point with band energies (10 atoms, 200 k-points, bands at 121 k-points): 17 s on 16 vCPUs (AMD EPYC).", "Our DFT code, r²SCAN single point with density of states (10 atoms, 147 k-points, 1,176-point k-mesh for the density of states): 16 s on 16 vCPUs (AMD EPYC).", "Our DFT code, r²SCAN+SOC single point with density of states (10 atoms, 147 k-points, 1,176-point k-mesh for the density of states): 41 s on 16 vCPUs (AMD EPYC).", "Together these used 36 vCPU-minutes."]}}